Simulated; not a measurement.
{"formula": "TeI4", "space_group": "I4_1/amd", "property": "relaxed structure and ground state", "method": {"name": "HSE06", "program": "VASP 6.6.1", "in_general": "The crystal is relaxed with density functional theory in VASP, a plane-wave PAW code, using HSE06, a hybrid functional with a quarter of exact exchange at short range, with spin. DFT starts from a learned potential's guess (PET-MAD or PET-OMat) where that lies near the starting structure, and from the starting structure too where the guess goes far. A few collinear magnetic orders are tried wherever a moment survives, and the relaxation keeps the starting symmetry unless such an order lowers it. All this is at 0 K, for perfectly ordered crystals, without zero-point energy, spin–orbit coupling, a Hubbard U or long-range dispersion forces. VASP gives the energies, forces and stresses, and our own optimiser moves the atoms and the cell, with the stress corrected for the finite cutoff."}, "caution": "Some of these results are doubtful; see the notes after them.", "values": {"volume_Å3_per_atom": 62.68, "density_g_per_cm3": 3.37, "formation_energy_eV_per_atom": -0.088, "magnetic_order": "none"}, "structure": {"origin_choice": 2, "cell": {"a": 23.385, "c": 9.169}, "sites": [["Te", "16h", 0, 0.1348, 0.2107], ["I", "16h", 0, 0.1463, 0.5449], ["I", "16h", 0, 0.1357, -0.1066], ["I", "32i", 0.0851, 0.0578, 0.2332]], "relaxed_in": "HSE06", "starting_structure": "a calculated one from the Materials Project", "before_relaxation": {"space_group": "I4_1/amd", "origin_choice": 2, "cell": {"a": 17.337, "c": 12.095}, "sites": [["Te", "16h", 0, 0.1116, 0.23], ["I", "16h", 0, 0.124, 0.5014], ["I", "16h", 0, 0.1259, 0.0015], ["I", "32i", 0.1201, 0.0045, 0.2399]]}}, "notes_on_the_results": {"notes": ["Relaxed TeI₄: space group I4_1/amd, 40 atoms in the primitive cell, 62.68 Å³ per atom, 3.37 g/cm³", "Neighbours: Te has 4 I (2 at 2.69, 1 at 2.91 and 1 at 3.08 Å). I1 has 1 Te at 3.08 Å and 1 I at 3.20 Å (Te–I–I 170°). I2 has 1 Te at 2.91 Å and 1 I at 3.20 Å (Te–I–I 176°). I3 has 1 Te at 2.69 Å.", "The strongest bonds, judged by their lengths, form chains, and the shortest contact between those is Te–I at 3.62 Å.", "Formation energy: −0.088 eV per atom, from trigonal Te (space group P3_121) and solid I₂ (space group Cmce).", "Magnetism: no moments.", "r²SCAN had relaxed the crystal to 45.58 Å³ per atom.", "Band gap (HSE06): no result, since the search for the band edges couldn't be completed."], "on_the_method": {"caveats": ["Its layers, chains or molecules are all but unbound in this functional, so its volume probably depends on where the relaxation stopped."]}}, "run_times": {"this_calculation": ["The learned potential PET-MAD, first guess at the structure, which DFT may not use (40 atoms): 12 s on 4 vCPUs (AMD EPYC).", "The learned potential PET-OMat, finite-difference Hessian to precondition DFT's relaxation, 5 runs (40 atoms): 9 to 14 s each on 4 vCPUs, summing to 55 s.", "Our DFT code, r²SCAN relaxation (40 atoms, 12 k-points, 14 steps): 1.9 min on 16 vCPUs (AMD EPYC).", "Our DFT code, r²SCAN relaxation (40 atoms, 1 k-point, 8 steps): 41 s on 4 vCPUs (Intel Xeon)."]}}